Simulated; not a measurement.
{"formula": "Na2BeF4", "space_group": "P2_1/c", "property": "Bader charges", "method": {"name": "r²SCAN, with Bader's analysis of the density", "program": "our DFT code", "known_error": "In our tests on over 100 crystals, our DFT code's and VASP's mean charges of an element differed by 0.01 e in the median, and by about 0.3 e at most, in perchlorates, where our DFT code's match a calculation with all the electrons."}, "notes": ["A Bader charge is not an oxidation state: in a salt it's usually smaller, and in an alloy it also counts how the atoms share the space.", "Our own script averages the atoms' charges, and gives any maximum of the density on a bond between two like atoms of a non-metal or metalloid to those atoms.", "The remaining notes are on the crystal's structure and ground state.", "The gap of a halide in r²SCAN is typically 25 to 35% too narrow, by our tests."], "values": {"mean_charges_e": {"Na": 0.91, "Be": 1.78, "F": -0.9}, "mean_basin_volumes_Å3": {"Na": 8.3, "Be": 1.3, "F": 16.6}}, "structure": {"cell": {"a": 5.533, "b": 7.926, "c": 8.773, "beta": 118.44}, "sites": [["Na", "4e", 0.0865, 0.1562, 0.3735], ["Na", "4e", 0.3531, 0.0137, 0.1338], ["Be", "4e", 0.2544, 0.6952, 0.9621], ["F", "4e", 0.0154, 0.6821, 0.433], ["F", "4e", 0.1743, 0.6067, 0.7896], ["F", "4e", 0.2876, 0.5644, 0.1015], ["F", "4e", 0.4818, 0.1957, 0.9777]], "relaxed_in": "r²SCAN", "starting_structure": "a measured one from the Crystallography Open Database"}, "ground_state": {"method": "r²SCAN", "program": "our DFT code", "energy_above_hull_meV_per_atom": 0, "magnetic_order": "none"}, "run_times": {"this_property": ["Our DFT code, r²SCAN single point with Bader charges (28 atoms, 120 k-points): 11 s on 16 vCPUs (AMD EPYC)."]}}